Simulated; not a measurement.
{"formula": "MnRhZn6", "space_group": "Fm-3m", "property": "magnetic ground state among collinear orders", "method": {"name": "r²SCAN", "program": "dft", "known_error": "On metals of V to Ni other than oxides and halides in our tests, it told rightly whether a magnet has a net moment or is an antiferromagnet in 82 of 96, made strong magnets' net moments 14% too large on average, and gave moments to 13 of 22 that have no magnetic order. Its competing phases and elements may have used any of our builds. Put on one zero, their energies agreed within 0.13 meV per atom in nine of ten, but about one magnetic run in fifty ended in another state."}, "notes": ["The moments are spins alone, and a site's is that within a sphere whose radius is about 0.4 of its atom's shortest bond.", "Plain r²SCAN's moments in the antiferromagnetic metals that we tested were about right where the measured ones are large, but 1 to 2 μB too high where those are about 2 μB or less. Plain r²SCAN also gives moments, small or large, to many metals that have no magnetic order."], "caution": "Some of these results are doubtful; see the notes after them.", "values": {"magnetic_order": "antiferromagnetic", "kind_of_order_is_decided_in_this_method": true, "net_moment_μB_per_formula_unit": 0.0, "site_moments_μB": {"Mn": [3.42, -3.42], "Rh": [0.11, -0.11], "Zn": [0.05, -0.05, 0.0]}, "list_of_orders": [{"order": "the ground state's order (spins opposed in 2/3 of the Mn–Mn pairs at 5.36 Å)", "energy_meV_per_magnetic_atom": -168}, {"order": "spins opposed in half of the Mn–Mn pairs at 5.36 Å", "energy_meV_per_magnetic_atom": -151}, {"order": "parallel spins", "energy_meV_per_magnetic_atom": 0}]}, "structure": {"cell": {"a": 7.575}, "sites": [["Mn", "4a", 0, 0, 0], ["Rh", "4b", 0.5, 0.5, 0.5], ["Zn", "24d", 0, 0.25, 0.25]], "relaxed_in": "r²SCAN", "starting_structure": "a calculated one, made by putting other elements into a structure from the Materials Project or the Crystallography Open Database and relaxing it with the learned potential PET-OMat"}, "ground_state": {"method": "r²SCAN", "program": "dft", "energy_above_hull_meV_per_atom": 29}, "notes_on_the_results": {"notes": ["By their coarse meshes of k-points, the list's energies can be several meV off.", "Spins are opposed in 2/3 of the Mn–Mn pairs at 5.36 Å and in none at 7.57 Å. The spins form alternating (100) layers, 3.8 Å apart.", "This is the lowest state found from three collinear starts. The list's distances and energies, per Mn, are from rougher runs with fewer k-points, on the structure relaxed from parallel spins. With the two compared states relaxed and with the full k-points, this state lies 151 meV per Mn below parallel spins.", "By our own fit to the orders' energies, the Mn–Mn pairs at 5.36 Å favour opposed spins, yet this order has 1/3 of them parallel. So a non-collinear order, which this search leaves out, may be lower.", "In its magnetic order, a distortion strains the crystal by up to 0.6%, which is averaged out in the structure that is given."]}}